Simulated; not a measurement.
{"formula": "YIr2", "space_group": "Fd-3m", "property": "the formation energy and the cohesive energy", "method": {"name": "the RPA on formation and cohesion, starting from the crystal as relaxed in r²SCAN", "program": "VASP 6.6.1", "as_run": ["VASP calculated the energy by the RPA, with exact exchange, on r²SCAN's orbitals, for the structure that r²SCAN relaxed, and moved no atom."], "by_quantity": ["formation energy, cohesive energy: RPA"], "in_general": "Exact exchange plus correlation in the random-phase approximation (RPA), on r²SCAN's orbitals, for the relaxed crystal, its elements and most free atoms, without vibrations. It takes metals and magnets. In our tests it missed 41 measured formation enthalpies by 0.05 eV per atom on average, and r²SCAN by 0.07. Twelve light insulators' cohesive energies were 0.1 to 0.4 eV per atom below the measurements in Goldzak et al. (2022). VASP gives the exchange and correlation energies. In a second check, our DFT code repeats them for the crystal and most elements, but no free atom. Our own scripts combine and extrapolate runs with several cutoffs, k-meshes, boxes and frozen cores.", "caveats": ["The error is judged from the changes with the k-mesh and from tests against a second program. The cohesive energy's error also has an allowance for the free atoms, which is largest, and partly a guess, for an open d shell. Both errors leave out the RPA's own error.", "The RPA's orbitals, r²SCAN's and not PBEsol's, were chosen here partly because they matched measured energies and volumes slightly better, in tests that may have included this crystal."]}, "notes": ["VASP calculated the energy by the RPA, with exact exchange, on r²SCAN's orbitals, for the structure that r²SCAN relaxed, and moved no atom.", "The error is judged from the changes with the k-mesh and from tests against a second program. The cohesive energy's error also has an allowance for the free atoms, which is largest, and partly a guess, for an open d shell. Both errors leave out the RPA's own error. Between two forms of one formula the elements cancel, which usually leaves an error of 0.01 to 0.025 eV per atom. The calculations went as far as 64 k-points for YIr₂, with reduced cutoffs on the finest mesh."], "values": {"formation_energy_by_the_RPA_in_eV_per_atom": -0.8, "cohesive_energy_by_the_RPA_in_eV_per_atom": 7.06}, "structure": {"origin_choice": 2, "cell": {"a": 7.539}, "sites": [["Y", "8a", 0.125, 0.125, 0.125], ["Ir", "16d", 0.5, 0.5, 0.5]], "relaxed_in": "r²SCAN", "starting_structure": "a measured one from the Crystallography Open Database"}, "notes_on_the_results": {"notes": ["Formation energy by the RPA: −0.80 ± 0.04 eV per atom, from hcp Y (space group P6_3/mmc) and fcc Ir (space group Fm-3m), whose energies were found beforehand. Solid Y and Ir are as r²SCAN+rVV10 relaxed them.", "r²SCAN itself gives a formation energy of −0.872 eV per atom. From the RPA's forms of the elements, without the false moments that it gives metallic Y, it would give about −0.89.", "Cohesive energy by the RPA: 7.06 ± 0.20 eV per atom, from free atoms, without zero-point motion. For comparison, it gives 4.3 ± 0.3 for hcp Y and 7.2 ± 0.3 for fcc Ir, in eV per atom.", "r²SCAN itself gives a cohesive energy of 7.00 eV per atom. On the same structure as the RPA, exact exchange alone gives 1.8 eV per atom. All of these leave out spin–orbit coupling, which lowers a free atom of Ir, whose shell is open. That alone would make a measured cohesive energy lower, by up to about 0.50 eV per atom."], "on_the_method": {"uncertainty_of_the_calculation": {"formation energy": "0.04 eV per atom", "cohesive energy": "0.2 eV per atom"}}}, "run_times": {"this_calculation": ["Choice of k-meshes: 1 s on 4 vCPUs (AMD EPYC).", "VASP, r²SCAN ground state (6 atoms, 12×12×12 k-mesh): 76 s on 16 vCPUs (AMD EPYC).", "VASP, RPA@r²SCAN total energy with its ground state (6 atoms, 3×3×3 k-mesh, 460 eV cutoff, all bands, 307 eV response cutoff): 44 min on 32 vCPUs (AMD EPYC).", "VASP, RPA@r²SCAN total energy at reduced cutoffs with its ground state, 2 runs (6 atoms, 380 eV cutoff, bands to 204 eV, 139 eV response cutoff): 5.0 min (3×3×3 k-mesh) and 7.5 min (32 k-points) on 16 vCPUs (AMD EPYC).", "VASP, RPA@r²SCAN total energy at reduced cutoffs with its ground state (6 atoms, 4×4×4 k-mesh, 380 eV cutoff, bands to 204 eV, 139 eV response cutoff): 9.0 min on 32 vCPUs (Intel Xeon).", "Together these used 32 vCPU-hours."]}}